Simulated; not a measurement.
{"formula": "Pd2AuBi", "space_group": "Fm-3m", "property": "band gap", "method": {"name": "HSE06, without phonons or spin–orbit coupling, but for the values that name the coupling", "program": "dft", "known_error": "In our tests HSE06 closed several narrow gaps, of up to 0.3 eV, and an optical one of 0.75 eV. A zero can also be false where the real crystal has a lower symmetry."}, "structure": {"cell": {"a": 6.631}, "sites": [["Pd", "8c", 0.25, 0.25, 0.25], ["Au", "4a", 0, 0, 0], ["Bi", "4b", 0.5, 0.5, 0.5]], "relaxed_in": "r²SCAN", "starting_structure": "a calculated one from the Materials Project"}, "values": {"band_gap_eV": 0.0, "band_gap_with_spin_orbit_eV": 0.0}, "ground_state": {"method": "r²SCAN", "program": "dft", "energy_above_hull_meV_per_atom": 25, "band_gap_eV": 0.0, "band_gap_with_spin_orbit_eV": 0.0, "magnetic_order": "none"}, "notes_on_the_results": {"notes": ["When HSE06 is made self-consistent with spin–orbit coupling, there is still no gap."]}, "run_times": {"this_property": ["HSE06 single point with band energies (4 atoms, 6×6×6 k-mesh, bands at 3 k-points): 8 s on 16 vCPUs (AMD EPYC).", "r²SCAN+SOC single point with band energies (4 atoms, 7×7×7 k-mesh, with a search for the band edges over many further k-points): 10 s on 4 vCPUs (AMD EPYC).", "HSE06+SOC single point with band energies (4 atoms, 6×6×6 k-mesh, bands at 2 k-points): 72 s on 16 vCPUs (AMD EPYC).", "Together these used 22 vCPU-minutes."]}}